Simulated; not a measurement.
{"formula": "Hg2TeO3", "space_group": "Pma2", "property": "band gap under pressure", "method": {"name": "r²SCAN+rVV10, from cells of slightly less and more volume with the shape and atoms relaxed, at 0 K", "program": "dft", "known_error": "In our tests of r²SCAN on nine mostly stiff crystals without moments, the gap's dE/d ln V was on average 1.0 eV from the measured one and its dE/dP 7 meV per GPa, though a soft crystal's error per GPa can be many times that."}, "notes": ["Its molecules, chains or layers are only weakly bound to one another, so the modulus, and any slope per GPa, is rough.", "The slopes leave out spin–orbit coupling, which can change them.", "The remaining notes are on the crystal's structure and ground state.", "The gap in r²SCAN+rVV10 is typically 20 to 30% too narrow, by our tests."], "caution": "Some of these results are doubtful; see the notes after them.", "structure": {"cell": {"a": 11.258, "b": 5.841, "c": 3.546}, "sites": [["Hg", "4d", 0.0605, 0.1849, 0], ["Te", "2c", 0.25, 0.5612, 0.4166], ["O", "2c", 0.25, 0.2491, 0.5208], ["O", "4d", 0.1244, 0.5339, 0.053]], "relaxed_in": "r²SCAN+rVV10", "starting_structure": "a calculated one from the Materials Project"}, "values": {"gap_slope_with_pressure_meV_per_GPa": -162, "gap_slope_with_log_volume_eV": 3.26, "least_direct_gap_slope_with_log_volume_eV": 3.39, "hydrostatic_bulk_modulus_GPa": 20.2}, "ground_state": {"method": "r²SCAN+rVV10", "program": "dft", "energy_above_hull_meV_per_atom": 46, "band_gap_eV": 2.24, "band_gap_with_spin_orbit_eV": 2.22, "magnetic_order": "none"}, "notes_on_the_results": {"notes": ["With 2% less and more volume (steps of 0.02 in ln V), and the shape and atoms relaxed, the pressure changes by +0.42 and −0.39 GPa, which is a bulk modulus of 20.2 GPa. Each 1% of volume changes a by 0.17%, b by 0.24% and c by 0.59%.", "The r²SCAN+rVV10 gap changes by −67 meV when squeezed and by +63 meV when stretched, so dE/d ln V is 3.26 eV and dE/dP is −161.6 meV per GPa.", "The least direct gap changes by −69 meV when squeezed and by +67 meV when stretched, so its dE/d ln V is 3.39 eV and its dE/dP is −168.1 meV per GPa.", "A small strain leads to a lower energy, so the structure may be unstable, and these results are for it with its symmetry kept.", "The remaining notes are on the crystal's structure and ground state.", "The crystal lies 46 meV per atom above another structure of this formula, one built by analogy with a form of Hg₂SeO₃, in space group Ibam."]}, "run_times": {"this_property": ["r²SCAN+rVV10 relaxation in a fixed cell, 8 runs (12 atoms, 160 k-points): from 16 s (2 steps) to 41 s (6 steps) on 16 vCPUs (AMD EPYC), summing to 3.8 min.", "r²SCAN+rVV10 single point with band energies, 3 runs (12 atoms, 48 k-points, bands at 38 k-points): 21 to 27 s each on 4 vCPUs (AMD EPYC), summing to 75 s.", "Together these used 66 vCPU-minutes."]}}